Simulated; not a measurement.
{"material": "amorphous Si₂N₂O", "defect": "Cl in place of O", "method": "These results are calculated by density functional theory, in the hybrid HSE06 unless a key names another functional. The film is modelled by 6 periodic cells, with no surface, which were chosen from 32 for a low energy, a wide gap and few dangling bonds. First the learned potential PET-MAD-S 1.6 quenched 1 from the melt at about 60 K/ps, with springs to keep hot anions from pairing; learned NEP potentials quenched 5 from the melt at about 4 K/ps and a chosen density, with springs against gas molecules, and the learned PET-MAD-S 1.6 annealed those. r²SCAN then aged each by keeping whichever of over 100 local disturbances lowered it, and r²SCAN+rVV10 relaxed it to zero stress. Plain r²SCAN then relaxed its atoms once more. Each site is a random O atom of a cell. The film only relaxes about the defect, and isn't melted or annealed with it, so an impurity that was there during growth may be bonded otherwise. Our plane-wave PAW DFT code relaxed each charge at fixed volume and spin, first in r²SCAN (500 eV) from distorted starts and from the neighbouring charges' structures, and then in HSE06 (450 eV) from the best of those, at the k-point (¼, ¼, ¼), with Γ too for the band edges. Spin–orbit coupling and zero-point motion are left out. Charged cells have Kumagai and Oba's correction, and vertical levels that of Gake et al., both in our own code, with the film's dielectric constants from perturbation theory in r²SCAN, at Γ in one to three of its cells.", "known_error": "In our tests, mostly on vacancies, H and main-group guests in oxides and nitrides, a site's thermodynamic level in HSE06 moved by 0.05 eV in VASP at the same structures (root mean square), by 0.2 in a cell four times as large, and by 0.2 with 60% more starts, which moved a mean of six sites by 0.1. Most hardly moved, and a few by 1 eV or more. Those starts moved HSE06's vertical levels by 0.4 eV, and formation energies in both HSE06 and r²SCAN by 0.2, apart from two sites in Si₃N₄. Where we compared them, HSE06's gaps of such cells lay from about 1.5 eV under measured ones (SiO₂ and AlN) to about 1 over (Nb₂O₅), so whether a level near an edge is in a real film's gap isn't settled.", "check_against_measurements": "We found no measured level of an identified defect in an amorphous nitride. In HSE06, eleven vertical levels in amorphous oxides were 0.9 eV from measured absorption, photoemission and detrapping energies (root mean square), which misses our bar of 0.6, though an absorption also has the attraction that these leave out. The error in a change was 1.2 eV, against 2.1 for predicting none. HSE06's thermodynamic levels in two silicate glasses failed against redox potentials in melts: under 80% of pairs were in order, and changes were worse than predicting none. A melt compensates each charge and these cells don't, and the errors follow the defect's charge, by about 1 eV for each unit.", "definitions": "A level is the Fermi level at which two relaxed charges are equal in energy, whatever barrier lies between them. A vertical level keeps the atoms of its first charge, and has no attraction between electron and hole. Each method's edges are its own highest filled and lowest empty levels of the same cell with nothing added. They can be tail states, and they and the film's own traps can lie on the miscoordinated atoms that a fast quench leaves. U is the level at which a charge gains an electron less that at which it loses one. It is given only at sites where every carrier is on or beside the defect, so its mean needn't be the difference of the mean levels. A carrier counts as spread if under about half of it lies in a sphere of 15 atoms' volume. So small a cell can't hold a shallow, hydrogen-like state. A state with no unpaired electron is spin-restricted. Each method has its own state of each charge, which is the lowest that it found, except that one with a spread carrier has to be 0.7 eV lower to count, and one with a carrier trapped elsewhere 0.5 eV. Charges that weren't tried can be lower, as the film itself can trap further carriers. A bond is any contact within 0.45 Å of the covalent radii's sum that no third atom bridges at over 80°. Formation energies have the Fermi level at the method's own valence edge, and exchange atoms with Cl₂ molecules and O₂ molecules. They leave out what the glass itself gained, where undoing the defect shows a gain. An atom's spin or share is that in its Voronoi cell.", "charges_tried": ["+1", "0", "−1"], "site": "4 of 6", "place_angstrom": [3.16, 6.91, 3.8], "bonds_of_the_O_that_was_there_in_r2scan": "Si at 1.60, Si at 1.79 Å", "the_host_cells_atoms_by_number_of_bonds_in_r2scan": {"N": {"2": 1, "3": 42, "4": 1}, "O": {"2": 21, "3": 1}, "Si": {"4": 43, "5": 1}}, "structure_before_relaxing_made_from_the_r2scan_host": {"lattice_angstrom": [[10.914, -0.054, 0.13], [-0.053, 10.966, 0.241], [0.13, 0.241, 10.804]], "positions_angstrom": {"N1": [7.07, 7.89, 7.65], "N2": [8.35, 8.56, 3.06], "N3": [9.15, 5.31, 3.82], "N4": [4.66, 2.95, 1.29], "N5": [0.16, 7.31, 9.92], "N6": [0.18, 7.77, 3.77], "N7": [9.4, 1.36, 2.13], "N8": [4.72, 7.59, 9.45], "N9": [7.15, 4.11, 5.3], "N10": [1.96, 6.48, 0.44], "N11": [10.13, 6.5, 1.86], "N12": [2.48, 6.41, 8.42], "N13": [0.32, 10.53, 9.38], "N14": [7.04, 9.57, 5.29], "N15": [10.69, 0.41, 7.08], "N16": [4.58, 2.88, 9.33], "N17": [0.65, 8.8, 1.21], "N18": [1.11, 5.06, 3.79], "N19": [4.57, 0.67, 7.57], "N20": [6.7, 1.43, 5.86], "N21": [6.26, 9.37, 9.93], "N22": [10.74, 10.15, 3.73], "N23": [9.74, 8.45, 8.15], "N24": [2.72, 9.41, 2.91], "N25": [6.81, 4.29, 10.28], "N26": [9.08, 0.67, 4.9], "N27": [0.22, 2.04, 4.36], "N28": [8.83, 8.58, 10.92], "N29": [4.14, 2.86, 6.56], "N30": [2.09, 1.67, 8.58], "N31": [4.63, 4.91, 4.65], "N32": [6.81, 4.12, 2.55], "N33": [9.22, 5.74, 6.67], "N34": [9.28, 2.9, 6.58], "N35": [4.42, 7.42, 1.33], "N36": [1.86, 0.17, 0.3], "N37": [9.03, 4.03, 0.93], "N38": [4.16, 11.0, 5.42], "N39": [3.83, 0.69, 2.48], "N40": [4.1, 5.25, 10.42], "N41": [7.07, 0.14, 3.15], "N42": [5.15, 9.08, 3.41], "N43": [2.75, 3.19, 3.56], "N44": [4.99, 5.14, 7.8], "O45": [4.12, 9.87, 0.55], "O46": [9.26, 8.27, 5.68], "O47": [2.71, 5.19, 6.16], "O48": [7.08, 1.91, 0.96], "O49": [8.5, 10.62, 9.13], "O50": [2.2, 10.32, 7.25], "O51": [0.53, 4.55, 7.42], "O52": [0.39, 3.21, 2.02], "O53": [0.66, 7.03, 6.59], "O54": [2.4, 3.08, 10.89], "O55": [7.64, 10.5, 0.95], "O56": [7.62, 6.35, 1.67], "O57": [9.33, 3.99, 8.99], "O58": [6.92, 3.19, 7.84], "O59": [5.27, 2.46, 3.88], "O60": [7.24, 6.82, 5.12], "O61": [8.61, 6.26, 9.69], "O62": [4.64, 9.01, 7.33], "O63": [10.91, 2.27, 10.65], "O64": [2.31, 8.95, 9.78], "O65": [3.49, 5.1, 2.18], "Si66": [10.14, 1.57, 5.9], "Si67": [4.92, 8.69, 10.79], "Si68": [10.18, 0.81, 3.57], "Si69": [3.12, 10.66, 1.51], "Si70": [9.83, 4.28, 7.47], "Si71": [10.1, 2.67, 1.21], "Si72": [4.06, 10.4, 3.85], "Si73": [8.49, 4.71, 10.17], "Si74": [4.24, 4.56, 6.29], "Si75": [7.34, 8.14, 6.09], "Si76": [5.95, 3.99, 4.05], "Si77": [0.45, 7.12, 0.78], "Si78": [3.76, 2.05, 8.1], "Si79": [3.02, 5.13, 3.75], "Si80": [7.46, 0.29, 4.84], "Si81": [9.49, 7.61, 9.65], "Si82": [1.08, 3.31, 3.5], "Si83": [1.27, 9.93, 10.63], "Si84": [4.96, 1.43, 6.0], "Si85": [6.85, 9.4, 3.58], "Si86": [3.91, 3.59, 10.72], "Si87": [3.82, 10.33, 7.02], "Si88": [7.53, 2.85, 6.39], "Si89": [4.01, 2.37, 2.79], "Si90": [1.83, 7.37, 9.63], "Si91": [4.12, 6.09, 8.93], "Si92": [8.19, 5.49, 5.26], "Si93": [9.91, 10.19, 8.44], "Si94": [7.82, 0.76, 1.75], "Si95": [9.74, 8.76, 4.12], "Si96": [0.96, 9.08, 2.88], "Si97": [5.79, 8.5, 8.45], "Si98": [8.3, 4.97, 2.28], "Si99": [8.69, 7.56, 1.66], "Si100": [5.88, 3.93, 8.82], "Si101": [3.5, 6.02, 0.91], "Si102": [1.57, 5.78, 7.13], "Si103": [6.31, 3.32, 1.07], "Si104": [1.55, 1.88, 10.25], "Si105": [3.93, 7.98, 2.88], "Si106": [10.0, 7.32, 6.88], "Si107": [7.79, 9.88, 10.4], "Si108": [1.26, 0.34, 7.84], "Si109": [10.73, 6.05, 3.49], "Cl110": [3.16, 6.91, 3.8]}}, "gap_in_hse06_ev": 4.78, "gap_in_r2scan_ev": 3.81, "levels": [{"charges": "+1/0", "above_valence_edge_in_hse06_ev": 3.9, "below_conduction_edge_in_hse06_ev": 0.88, "above_valence_edge_in_r2scan_ev": 3.11, "notes_on_hse06": ["Here the spin changes on the atoms beside the Cl, and hardly on the Cl itself."]}, {"charges": "0/−1", "above_valence_edge_in_hse06_ev": 2.93, "below_conduction_edge_in_hse06_ev": 1.85, "above_valence_edge_in_r2scan_ev": 2.38, "notes_on_hse06": ["Here a carrier lies mainly on the film's atoms beyond the defect's first neighbours at charge −1, in a trap that the film has anyway or that the defect made."]}, {"charges": "+1/−1", "above_valence_edge_in_hse06_ev": 3.41, "below_conduction_edge_in_hse06_ev": 1.37, "above_valence_edge_in_r2scan_ev": 2.74, "notes_on_hse06": ["Here a carrier lies mainly on the film's atoms beyond the defect's first neighbours at charge −1, in a trap that the film has anyway or that the defect made."]}], "vertical_levels": [{"from_charge": "0", "to_charge": "+1", "above_valence_edge_in_hse06_ev": 1.11, "below_conduction_edge_in_hse06_ev": 3.67}, {"from_charge": "0", "to_charge": "−1", "above_valence_edge_in_hse06_ev": 4.66, "below_conduction_edge_in_hse06_ev": 0.11}], "states_in_hse06": [{"charge": "+1", "unpaired_electrons": 0, "lowest_of_the_charges_tried_at_fermi_levels": "below 3.41 eV", "formation_energy_in_hse06_ev": 0.37, "formation_energy_in_r2scan_ev": 1.03, "correction_included_in_hse06_ev": 0.27, "bonds_of_the_added_Cl": "Si at 2.06 Å", "unpaired_electrons_tried_in_either_method": [0], "starts": {"HSE06": 1, "r²SCAN": 9}, "largest_force_ev_per_angstrom": 0.013, "relaxed_positions_of_atoms_that_moved_over_0.15_angstrom": {"N4": [4.6, 3.13, 1.33], "N17": [0.44, 8.82, 1.12], "N24": [2.63, 9.34, 2.59], "N38": [4.46, 11.07, 5.37], "N39": [3.99, 0.68, 2.38], "N41": [6.88, 0.2, 3.24], "N42": [5.32, 9.23, 3.2], "N43": [2.69, 3.09, 3.46], "O48": [6.92, 1.92, 1.02], "O50": [2.27, 10.39, 7.11], "O65": [3.4, 5.44, 2.41], "Si72": [4.95, 10.85, 3.74], "Si79": [2.95, 4.79, 3.81], "Si84": [5.07, 1.43, 6.12], "Si105": [3.98, 8.28, 2.78], "Cl110": [3.38, 7.44, 4.57]}}, {"charge": "0", "unpaired_electrons": 1, "carriers": "on or beside the defect", "formation_energy_in_hse06_ev": 4.27, "formation_energy_in_r2scan_ev": 4.13, "bonds_of_the_added_Cl": "Si at 2.50 Å", "atoms_with_most_spin": [{"atom": "Si105", "spin": 0.56, "from_the_added_atom_angstrom": 2.5, "bonds": "N at 1.72, N at 1.74, N at 1.96, Cl at 2.50 Å"}, {"atom": "Cl110", "spin": 0.14}], "unpaired_electrons_tried_in_either_method": [1], "starts": {"HSE06": 1, "r²SCAN": 16}, "largest_force_ev_per_angstrom": 0.01, "relaxed_positions_of_atoms_that_moved_over_0.15_angstrom": {"N42": [5.23, 9.17, 3.25], "N43": [2.7, 3.07, 3.46], "O62": [4.77, 9.11, 7.37], "O65": [3.43, 5.35, 2.35], "Si79": [2.96, 4.77, 3.77], "Cl110": [3.22, 8.08, 5.24]}}, {"charge": "−1", "unpaired_electrons": 0, "carriers": "some trapped elsewhere in the film", "lowest_of_the_charges_tried_at_fermi_levels": "above 3.41 eV", "formation_energy_in_hse06_ev": 7.19, "formation_energy_in_r2scan_ev": 6.52, "correction_included_in_hse06_ev": 0.28, "bonds_of_the_added_Cl": "Si at 2.31 Å", "trapped_pairs": [{"what": "a pair of electrons", "mainly_on": [{"atom": "Si105", "share": 0.48, "from_the_added_atom_angstrom": 2.9, "bonds": "N at 1.76, N at 1.76 Å"}]}], "unpaired_electrons_tried_in_either_method": [0, 2], "starts": {"HSE06": 2, "r²SCAN": 24}, "largest_force_ev_per_angstrom": 0.032, "relaxed_positions_of_atoms_that_moved_over_0.15_angstrom": {"N24": [2.64, 9.54, 2.86], "N35": [4.64, 7.33, 1.31], "N39": [3.98, 0.61, 2.4], "N42": [5.23, 9.1, 3.27], "N43": [2.74, 3.04, 3.46], "O62": [4.87, 9.19, 7.41], "Si79": [3.0, 4.78, 3.7], "Si87": [3.76, 10.23, 6.87], "Si89": [4.08, 2.25, 2.72], "Si105": [4.25, 7.66, 2.99], "Cl110": [3.05, 8.48, 5.54]}}]}